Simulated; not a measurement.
{"formula": "Na3Cu(NO3)(P2O7)·3H2O", "space_group": "P2_1/m", "property": "magnetic ground state among collinear orders", "method": {"name": "r²SCAN+U (U = 3 eV on Cu)", "program": "dft", "known_error": "It can choose the wrong order, or give one to a crystal that really has none, and on three antiferromagnets of divalent Cu in our tests, r²SCAN with a U made the strongest coupling 1.3 to 1.9 times the measured one. Its competing phases and elements may have used one too. Put on one zero, their energies agreed within 0.13 meV per atom in nine of ten, but about one magnetic run in fifty ended in another state."}, "notes": ["The moments are spins alone, and a site's is that within a sphere whose radius is about 0.4 of its atom's shortest bond.", "A label such as O8 counts that element's sites, in the structure's order.", "In our tests on ten oxides and oxychlorides of divalent Cu, the gap in r²SCAN with a U missed measured ones by 0.4 eV on average, and was from 1.0 too narrow to 0.4 too wide."], "caution": "Some of these results are doubtful; see the notes after them.", "structure": {"cell": {"a": 7.232, "b": 8.222, "c": 9.882, "beta": 107.31}, "sites": [["Na", "2e", 0.3376, 0.25, 0.569], ["Na", "4f", 0.4697, 0.0353, 0.1794], ["Cu", "2a", 0, 0, 0], ["P", "2e", 0.2314, 0.25, 0.8714], ["P", "2e", 0.8262, 0.25, 0.7525], ["N", "2e", 0.1201, 0.25, 0.2763], ["H", "2e", 0.5889, 0.25, 0.0016], ["H", "2e", 0.7671, 0.25, 0.1337], ["H", "4f", 0.1699, 0.5734, 0.613], ["H", "4f", 0.3004, 0.6077, 0.5192], ["O", "2e", 0.0161, 0.25, 0.1495], ["O", "2e", 0.0414, 0.25, 0.7322], ["O", "2e", 0.0413, 0.25, 0.3738], ["O", "2e", 0.3005, 0.25, 0.3062], ["O", "2e", 0.4051, 0.25, 0.8165], ["O", "2e", 0.6257, 0.25, 0.1048], ["O", "2e", 0.6817, 0.25, 0.6064], ["O", "4f", 0.1859, 0.5954, 0.1655], ["O", "4f", 0.2226, 0.0943, 0.9536], ["O", "4f", 0.2866, 0.5349, 0.5946]], "relaxed_in": "r²SCAN+U (U = 3 eV on Cu)", "starting_structure": "a measured one from the Crystallography Open Database"}, "values": {"magnetic_order": "antiferromagnetic", "kind_of_order_is_decided_in_this_method": true, "net_moment_μB_per_formula_unit": 0.0, "site_moments_μB": {"Cu": [0.75, -0.75], "O8": [0.04, -0.04], "O9": [0.05, -0.05]}, "list_of_orders": [{"order": "spins opposed in all of the Cu–Cu pairs at 4.11 Å, none at 7.23 Å and all at 9.88 Å", "energy_meV_per_magnetic_atom": -3.1}, {"order": "the ground state's order (spins opposed in all of the Cu–Cu pairs at 4.11 Å, none at 7.23 Å and none at 9.88 Å)", "energy_meV_per_magnetic_atom": -3.1}, {"order": "spins opposed in all of the Cu–Cu pairs at 4.11 Å, all at 7.23 Å and all at 9.88 Å", "energy_meV_per_magnetic_atom": -3.1}, {"order": "spins opposed in all of the Cu–Cu pairs at 4.11 Å, all at 7.23 Å and none at 9.88 Å", "energy_meV_per_magnetic_atom": -3.1}, {"order": "parallel spins", "energy_meV_per_magnetic_atom": 0}]}, "ground_state": {"method": "r²SCAN+U", "program": "dft", "energy_above_hull_meV_per_atom": 0}, "notes_on_the_results": {"notes": ["By their coarse meshes of k-points, the list's energies can be several meV off.", "Spins are opposed in all of the Cu–Cu pairs at 4.11 Å. The spins form alternating (010) layers, 4.1 Å apart.", "This is the lowest state found from 13 collinear starts. The list's distances and energies, per Cu, are from rougher runs with fewer k-points, on the structure relaxed from parallel spins. With the full k-points, and relaxed only where that promised a gain, this state lies 3.1 meV per Cu below parallel spins. Relaxing this order promised next to no gain, so its structure is the one to which the parallel start relaxed. The list leaves out further states, from −1.6 up.", "The electrons with a U may settle in several states, and this is the lowest that a search found in this cell."]}}